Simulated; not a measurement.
{"formula": "Ba3CdTa2O9", "space_group": "P-3m1", "property": "point defect", "of": {"defect": "Li on Cd's site"}, "method": {"name": "DD-RSH-CAM supercell at one k-point, with the atoms held where r²SCAN left them after a search in PBEsol, and corrected for its size", "program": "VASP 6.6.1, with our DFT code for the band gap and the permittivities, and pydefect 0.10.1 for the correction", "known_error": "Four deep acceptors' levels were 0.4 to 1.2 eV deeper than measured."}, "notes": ["Charges from +1 to −1 were calculated, in a supercell of 90 atoms whose images lie 10.2 Å apart. There, at one mean-value k-point, away from Γ, VASP relaxed nine defect structures with PBEsol, and then, with r²SCAN, the best at each charge that the defect held. A relaxation stops, often at its first step in the second functional, once it is predicted to gain under 4 meV more in the first or 8 meV in the second, and that gain is counted. One that runs out of steps may have up to 50 meV left. The size correction (after Kumagai and Oba) uses a static permittivity of 32 to 52 by axis.", "This Li has no valence electron left to give once the defect's charge is −1, so at +1 the further holes are on the host's atoms. Only the nearest neighbours are listed, so longer bonds may be left out.", "The remaining notes are on the crystal's structure and ground state.", "In a wide-gap oxide of Ti, V, Nb, Ta, Mo or W, the gap in r²SCAN is typically 0 to 15% below the measured edge of absorption, by our tests.", "With spin–orbit coupling a gap in r²SCAN is usually too narrow, so it needn't be nearer the real one than the gap without."], "caution": "Some of these results are doubtful; see the notes after them.", "values": {"host_band_gap_eV": 6.29, "stable_charges": [1, -1], "transition_levels": [{"charges": "+1/-1", "above_valence_band_eV": 1.84, "below_conduction_band_eV": 4.45}]}, "structure": {"cell": {"a": 5.885, "c": 7.273}, "sites": [["Ba", "1a", 0, 0, 0], ["Ba", "2d", "1/3", "2/3", 0.3369], ["Cd", "1b", 0, 0, 0.5], ["Ta", "2d", "1/3", "2/3", 0.832], ["O", "3e", 0.5, 0, 0], ["O", "6i", 0.1767, 0.8233, 0.6864]], "relaxed_in": "r²SCAN", "starting_structure": "a calculated one from the Materials Project"}, "ground_state": {"method": "r²SCAN", "program": "our DFT code", "energy_above_hull_meV_per_atom": 0, "magnetic_order": "none"}, "notes_on_the_results": {"notes": ["VASP then ran DD-RSH-CAM on three of the defect's structures and on the perfect cell, with the atoms held. Those are the states that were stable in r²SCAN or might become so, and the hybrid hasn't tested any other charge. The valence-band top is the perfect cell's highest level, moved by r²SCAN's step from its k-point to the true top, and the gap of 6.3 eV is DD-RSH-CAM's by our DFT code. These values leave out spin–orbit coupling, which narrows the ground state's gap by 0.14 eV. DD-RSH-CAM's share of exact exchange falls from 100% at short range to 23% at long range, which is the inverse of the crystal's electronic permittivity, and is half way between at 0.3 Å. Where a band edge is made of d levels whose shell isn't full, DD-RSH-CAM's gap can be far too wide: by 1 to 3 eV in the monoxides from MnO to NiO (Liu et al., 2020, J. Phys.: Condens. Matter 32, 015502). In our tests it is 0.7 eV too wide in TiO₂, whose shell is empty, and in LiCoO₂, whose cobalt has no moment, it is 6.5 eV where HSE06 gives 4.2.", "As the Fermi level rises through the gap, the defect's charge goes from +1 to −1. (+1/−1) lies 1.84 eV above the valence-band top and 4.45 eV below the conduction-band bottom. It takes more than one electron at once (negative U), and there the charge 0 lies 0.11 eV higher.", "Counting from the valence-band top, the study from r²SCAN's energies, in HSE06's gap of 5.1 eV, has (+1/0) at 0.82 eV; (0/−1) at 0.88 eV. That puts (+1/0) 4.27 eV and (0/−1) 4.22 eV below HSE06's conduction-band bottom. That study's energy at a charge of 0 isn't plain r²SCAN's, whose self-interaction tends to spread a carrier. The trapped hole's energy is taken from its orbital, as calculated in the same structure without that carrier.", "At a charge of −1, it has 6 O at 2.18 to 2.28 Å, where Cd had 6 O at 2.25 Å. At a charge of +1, it has 5 O at 1.98 to 2.43 Å, where Cd had 6 O at 2.25 Å (of which 1 O is now 2.74 Å away), and lies 0.3 Å off the site, and 2 O atoms have moved 0.7 Å off their sites, and two O have formed a bond of 1.54 Å.", "At a charge of 0, DD-RSH-CAM leaves a force of 1.1 eV/Å, net of any in the perfect cell, on an atom of a localised state that misses being stable by 0.11 eV, so that state might gain up to some tenths of an eV by relaxing. With self-interaction taken out, the study in r²SCAN traps a hole 0.88 eV from the valence-band top, at a charge of 0. Methods can differ by half an eV or more on such a carrier, even on one structure."]}, "run_times": {"this_property": ["Our DFT code, r²SCAN DFPT permittivity and Born charges with their ground state (15 atoms, 4×4×4 k-mesh, further k-points of its own for the field's response): 13 s on 16 vCPUs (AMD EPYC).", "Our DFT code, RPA@r²SCAN dielectric matrix at one q-point with its ground state (15 atoms, 9 k-points, 910 empty bands, 150 eV screening cutoff): 22 s on 16 vCPUs (Intel Xeon).", "Our DFT code, DD-RSH-CAM single point (15 atoms, 36 k-points): 20 s on 16 vCPUs (Intel Xeon).", "Our DFT code, DD-RSH-CAM's screened stand-in single point with band energies (15 atoms, 36 k-points, bands at 3 k-points): 44 s on 16 vCPUs (Intel Xeon).", "Our DFT code, r²SCAN single point (15 atoms, 4×4×4 k-mesh): 4 s on 4 vCPUs (AMD EPYC 9R45).", "Our DFT code, HSE06 single point with band energies (15 atoms, 36 k-points, bands at 3 k-points): 76 s on 16 vCPUs (Intel Xeon).", "Our DFT code, r²SCAN single point with band energies (15 atoms, 100 k-points, bands at 4 k-points): 16 s on 4 vCPUs (Intel Xeon).", "Our DFT code, r²SCAN DFPT Γ-point phonons, permittivity and Born charges with their ground state (15 atoms, 4×4×4 k-mesh, further k-points of its own for the field's response): 34 s on 16 vCPUs (AMD EPYC).", "pydefect, finite-size charge corrections, 14 runs: 1 to 3 s each on 4 vCPUs, summing to 29 s.", "Its runs, timed or not, include those on the perfect crystal, and the semilocal search for the defect's structures."]}}